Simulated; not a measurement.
{"property": "capture of carriers at a defect's level", "host": "Hf₀.₅Zr₀.₅O₂ in hafnia's polar orthorhombic form, with Hf and Zr in alternate (001) planes", "formula": "HfZrO4", "space_group": "Pc", "defect": "La on a site of Zr next to Sc on a site of Hf", "symbol": "La_Zr–Sc_Hf", "level": "(+1/0)", "method": "Every value is calculated by DFT, and not measured, in our plane-wave PAW DFT code. Each is under its method's name: the screened hybrid HSE06; DD-r²SCAN, which is r²SCAN with a share of 1/ε∞ = 0.205 of unscreened exact exchange; the middle-range hybrid HISS; or plain r²SCAN, whose gap is too narrow. The cell has 144 sites, on r²SCAN's lattice, with one mean-value k-point and smooth cutoffs centred on 510 eV (HSE06 and HISS) and 540 eV (DD-r²SCAN and r²SCAN). Each charge's start came from a search of many sites, shapes and spins in r²SCAN and HSE06, on an earlier build. HSE06 relaxed those starts. To find two states that a downhill path joins, one charge's structure is then given the other charge and relaxed. Each method relaxed both states at those spins, and followed each along the line through the minima, with closed shells kept unpolarised. Lower electronic states were searched for at both minima's structures, and not at the other points. The points take a looser SCF tolerance than the default, which moved a test's energy by under 0.2 meV. Where the carrier leaves its orbital on the defect, the difference of the two curves is extended as a straight line. Levels have Kumagai and Oba's correction (Phys. Rev. B 89, 195205), and count from that method's own band edges. The ions beyond the cell are added, as a second vibration that a point charge displaces, to the relaxation energies, Huang–Rhys factors, light, barriers and cross-sections. Cross-sections follow Alkauskas, Yan and Van de Walle (Phys. Rev. B 90, 075202), on each method's anharmonic curves. All take HSE06's electron–phonon coupling with the bands within 26 meV of the edge, uncorrected for the cell's charge, and a point charge's Sommerfeld factor at HSE06's harmonic mean mass. That analysis is by our own code. There is no spin–orbit coupling, dispersion term, vibrational entropy or narrowing of the gap by vibrations.", "lab_check": {"result": "This kind missed most of the marks that were set before it was compared with measurements. Only its levels passed. The figures are HSE06's, mostly for Si, Ge and GaN, and no gate oxide or silicon nitride was checked.", "levels": "Passed in HSE06 and DD-r²SCAN, and missed in the other two. 55 of 57 were found, and missed by 0.13 eV on average (10% of the gap), and by up to 0.67. DD-r²SCAN's missed by 0.13, HISS's by 0.18 and r²SCAN's by 0.28. Differences within a host missed by 0.14 eV, which is 90% of their mean size, though those over 0.2 eV had the right sign in 93% of pairs. The only three in oxides (Ga₂O₃ and ZnO) were all about 0.4 eV too shallow (34 to 71% of their depth). HSE06's gaps of GaN and AlN are 8% too narrow, and the other hybrids' 5 to 16% too wide. Oxides' gaps may be further off.", "relaxation_energies": "Missed. 20 were too large by 0.17 eV on average (53% of the measured mean), as an offset and not a factor, and the other hybrids' were larger still. In GaN about 0.07 eV of that comes from how the measured ones are defined. Changes within a host were good to 28%, and those over 0.1 eV had the right sign in 96% of pairs. Ten phonon energies were 37% too low, largely as they leave out the ions beyond the cell.", "light": "Missed. All 16 energies were too low, by 0.45 eV on average (17%; DD-r²SCAN's missed by 12% and HISS's by 11%) and by up to 1.3 in ZnO, though changes over 0.2 eV within a host all had the right sign. Ten widths in GaN were within 11% on average, but their order was unreliable.", "cross_sections": "Missed badly. 30 of 44 got a value. The 16 that release under three times their relaxation energy were off by a median factor of 10, and by up to 10⁵. The other 14 were off by a median factor of about 6,000, and by up to 10¹⁰ or more, nearly all too low, as were all 7 at attractive centres.", "barriers": "Missed. The cross-sections' own had a value for only 11, which missed by 0.02 eV on average, or as much as their size. Of the 16 classical barriers on the curves, 8 were under 0.1 eV, and the rest were 0.12 to 2.3 eV. So a high barrier or a small cross-section here doesn't show that the real capture is slow."}, "known_error": "A random sample, of 69 levels of 25 defects, was repeated in HSE06 in a cell about twice as large, at one k-point. In gaps over 2 eV the levels moved by 0.3% of the gap on average, the relaxation energies by 1.5% of their mean and the barriers by 5% of theirs. In narrower gaps those were 1.3%, 7% and 27%, the last mostly in a few cases. Cross-sections typically moved under twofold, but at worst by over 10⁵ (in Ge). By the later, fuller set of those repeats, about one in nine distances between the minima, and one in seven Huang–Rhys factors, moved by 10% or more. Searching 26 crossings in all coordinates changed their barriers by about 20% of their mean, and lowered 5 by over 0.1 eV. In a small cell, VASP's HSE06 repeated 172 sums of the two relaxation energies to 0.3% of their mean in the wider gaps, and to 0.5% in the narrower. In one more it ended in another electronic state, and was 55% higher. A barrier that rests on an extended curve is rough. Searching 61 defects again, with three times the random moves, found a lower state at 7 of their 183 stable charges (4%).", "definitions": "Q is the mass-weighted distance along the straight line from the higher charge's minimum (x = 0) to the lower's (x = 1). A charge's relaxation energy is its energy at the other's structure above its own minimum. Its phonon energy is from the cell's curvature along Q about that minimum, and its Huang–Rhys factor counts the phonons in its relaxation. A barrier on the curves is the least classical energy at which the two states meet, with the carrier at its band's edge. Tunnelling or a crossing off the line can make a real activation energy far lower, and a repulsive centre's field adds to it. Marcus's is (released − λ)²/4λ, for the mean relaxation energy λ, where the two are within twofold. A capture is inverted if it releases more than the final charge's relaxation energy. Light's energies are vertical ones, between the level and that band's edge. They're given where they lie in the gap and both charges keep the carrier on the defect, and don't show that it glows. A width is at half height, for a Gaussian. It takes one vibration along the line for all those in the cell, and so is narrower than they would give wherever soft and stiff ones both take part. A cross-section is for direct capture by many phonons alone, into one final structure, and is the coefficient over √(3kT/m), with the density-of-states mass. It leaves out capture through excited or hydrogen-like states, other vibrations, Auger capture and light, so a real one can be far larger. The carrier is taken to be in its band, though many oxides trap holes by themselves. A host's atom between the sites, with an empty site beside it, has sometimes just swung aside by about 1 Å, with its bonds whole. A small v is a vacancy.", "notes_with_values_in_HSE06_unless_they_name_another_method": ["In this host HSE06 traps a hole with no defect, about 0.35 eV from its band's edge. So a defect binds one only by as much as its level is deeper than that.", "Some of these results are doubtful; see the notes after them."], "band_gap_eV": {"HSE06": 5.62, "DD-r²SCAN": 6.33, "HISS": 6.49, "r²SCAN": 4.47}, "level_above_valence_band_eV": {"HSE06": 0.79, "DD-r²SCAN": 1.17, "HISS": 1.24, "r²SCAN": 0.18}, "distance_between_the_minima_u½Å": {"HSE06": 2.71, "DD-r²SCAN": 2.67, "HISS": 2.75, "r²SCAN": 2.39}, "longest_move_of_an_atom_Å": {"HSE06": 0.24, "DD-r²SCAN": 0.24, "HISS": 0.26, "r²SCAN": 0.19}, "part_of_each_relaxation_energy_from_ions_beyond_the_cell_eV": 0.29, "states": [{"charge": 1, "net_spin_μB": 1, "structure_in_HSE06": "One La lies on a 7-fold site of Zr, with 8 O at 2.30 to 2.92 Å. One Sc lies 0.35 Å from a 7-fold site of Hf, with 7 O at 2.03 to 2.29 Å. Those two atoms are 3.85 Å apart. Of the host's other atoms, these have drawn together: O–O from 2.72 to 1.46 Å. Of the host's other atoms, these have drawn apart: O–Hf from 2.14 to 3.18 Å.", "relaxation_is_a_rough_one_from_an_extended_curve_in": "HSE06 and r²SCAN", "relaxation_energy_eV": {"HSE06": 1.17, "DD-r²SCAN": 1.19, "HISS": 1.37, "r²SCAN": 0.87}, "phonon_energy_meV": {"HSE06": 35, "DD-r²SCAN": 36, "HISS": 37, "r²SCAN": 31}, "Huang_Rhys_factor": {"HSE06": 29.0, "DD-r²SCAN": 28.0, "HISS": 33.0, "r²SCAN": 22.0}}, {"charge": 0, "net_spin_μB": 0, "structure_in_HSE06": "One La lies on a 7-fold site of Zr, with 8 O at 2.22 to 2.95 Å. One Sc lies 0.36 Å from a 7-fold site of Hf, with 7 O at 2.01 to 2.35 Å. Those two atoms are 3.80 Å apart. Of the host's other atoms, these have drawn together: O–O from 2.72 to 1.45 Å. Of the host's other atoms, these have drawn apart: O–Hf from 2.14 to 3.26 Å.", "relaxation_energy_eV": {"HSE06": 1.59, "DD-r²SCAN": 1.61, "HISS": 1.71, "r²SCAN": 1.26}, "phonon_energy_meV": {"HSE06": 38, "DD-r²SCAN": 39, "HISS": 39, "r²SCAN": 37}, "Huang_Rhys_factor": {"HSE06": 38.0, "DD-r²SCAN": 38.0, "HISS": 40.0, "r²SCAN": 30.0}}], "electron_capture": {"reaction": "La_Zr–Sc_Hf(+1) + e⁻ → La_Zr–Sc_Hf(0)", "centre": "attractive", "energy_released_eV": {"HSE06": 4.82, "DD-r²SCAN": 5.16, "HISS": 5.26, "r²SCAN": 4.28}, "barrier_rests_on_an_extended_curve_in": "r²SCAN", "Marcus's_barrier_eV": {"HSE06": 2.15, "DD-r²SCAN": "over 2.5", "HISS": 2.23, "r²SCAN": 2.43}, "emitted_light_eV": {"HSE06": 3.24, "DD-r²SCAN": 3.55, "HISS": 3.54, "r²SCAN": 3.02}, "its_width_at_0_K_eV": {"HSE06": 0.67, "DD-r²SCAN": 0.67, "HISS": 0.69, "r²SCAN": 0.63}, "doubts_on_the_cross_section": "In HSE06 the capture releases over three times its relaxation energy, where one vibration gives far too little, and other routes usually take over. An attractive centre often captures much faster through its hydrogen-like states.", "direct_multiphonon_cross_section_at_300_K_cm²": {"HSE06": "under 1e-24", "DD-r²SCAN": "under 1e-24", "HISS": "under 1e-24", "r²SCAN": "under 1e-24"}, "in_HSE06": {"coupling_eV_per_u½Å": 0.014, "coupling_taken_at": "La_Zr–Sc_Hf(+1)", "Sommerfeld_factor_at_300_K": 9.2}}, "hole_capture": {"reaction": "La_Zr–Sc_Hf(0) + h⁺ → La_Zr–Sc_Hf(+1)", "centre": "neutral", "energy_released_eV": {"HSE06": 0.79, "DD-r²SCAN": 1.17, "HISS": 1.24, "r²SCAN": 0.18}, "barrier_rests_on_an_extended_curve_in": "HSE06 and r²SCAN", "barrier_on_the_curves_eV": {"HSE06": 0.04, "DD-r²SCAN": 0.0, "HISS": 0.0}, "Marcus's_barrier_eV": {"HSE06": 0.06, "DD-r²SCAN": 0.01, "HISS": 0.02, "r²SCAN": 0.18}, "absorbed_light_that_frees_the_carrier_eV": {"HSE06": 2.38, "DD-r²SCAN": 2.78, "HISS": 2.95, "r²SCAN": 1.45}, "direct_multiphonon_cross_section_at_300_K_cm²": {"HSE06": 3.3e-15, "DD-r²SCAN": 1.4e-14, "HISS": 1.1e-14, "r²SCAN": 4e-17}, "its_range_among_the_hybrids_in_decades": 0.6, "in_HSE06": {"coupling_eV_per_u½Å": 0.023, "coupling_taken_at": "La_Zr–Sc_Hf(+1)", "Sommerfeld_factor_at_300_K": 1.0, "coefficient_at_300_K_cm³_per_s": 2.4e-08, "cross_section_cm²": {"150 K": 3.8e-15, "450 K": 3e-15}, "its_activation_energy_near_300_K_eV": 0.0}}, "agreement_between_methods": {"the_level_lies": {"in the gap's lower half": "HSE06, DD-r²SCAN, HISS and r²SCAN"}, "the_lower_barrier_on_the_curves_is": {"the hole's": "HSE06, DD-r²SCAN, HISS and r²SCAN"}, "the_electron's_capture_is": {"inverted": "HSE06, DD-r²SCAN, HISS and r²SCAN"}, "the_hole's_capture_is": {"not inverted": "HSE06, DD-r²SCAN, HISS and r²SCAN"}, "range_of_λ_among_the_hybrids_as_percent_of_its_mean": 11}, "atoms_in_HSE06": {"orbital_that_takes_the_carrier": "By Löwdin's projections at x = 0.5 and one k-point, which can make like atoms differ, it has 47% on O4 (mostly p), 25% on O6 (mostly p) and 6% on La1 (mostly d), and 3% on the half of the atoms that is furthest from the defect.", "bonds_and_near_distances_that_change_most_Å_from_+1_to_0": ["O4–O6 2.08 → 2.41", "O5–Sc1 2.118 → 2.230", "Hf1–O6 2.173 → 2.064", "O4–La1 2.326 → 2.219", "Zr1–O4 2.081 → 1.985", "Zr1–O13 2.052 → 2.144", "O4–Sc1 2.101 → 2.016"], "columns": "atom | place at x = 0, in Å from the defect's middle | move to x = 1, in Å | moments at x = 0 and 1, in μB | Bader charges likewise", "nearest_atoms": ["La1 | -0.07 1.44 1.28 | -0.01 0.04 0.01 | 0.05 0.00 | 2.21 2.19", "Sc1 | 0.07 -1.44 -1.28 | 0.08 0.01 0.12 | 0.00 0.00 | 2.14 2.14", "O1 | -1.30 -2.22 0.00 | 0.02 0.01 0.03 | 0.00 0.00 | -1.36 -1.37", "O2 | 0.16 0.45 -2.03 | 0.04 -0.05 -0.07 | 0.00 0.00 | -0.73 -0.73", "O3 | 1.25 -2.50 -2.57 | 0.01 0.01 -0.01 | 0.00 0.00 | -1.39 -1.40", "O4 | 0.70 -0.64 0.56 | 0.06 0.22 -0.09 | 0.54 0.00 | -1.00 -1.34", "O5 | -1.47 -2.12 -2.57 | 0.01 0.00 0.02 | 0.00 0.00 | -1.39 -1.39", "O6 | 1.39 -2.53 0.05 | 0.01 -0.16 -0.04 | 0.33 0.00 | -1.18 -1.37", "O7 | 1.57 0.11 -2.02 | 0.05 0.01 -0.08 | 0.00 0.00 | -0.78 -0.78", "O9 | -1.97 0.43 0.30 | -0.03 0.01 0.01 | 0.00 0.00 | -1.36 -1.36", "O10 | -0.82 0.52 3.33 | -0.01 0.01 0.02 | 0.00 0.00 | -1.36 -1.37", "Hf1 | 2.81 -3.47 -1.31 | -0.02 -0.01 0.00 | 0.02 0.00 | 2.77 2.77", "Zr1 | 2.57 -1.11 1.33 | -0.13 -0.03 -0.10 | 0.00 0.00 | 2.74 2.73"]}, "curves_in_HSE06": {"columns": "x | Q in u½Å | the cell's energy in eV above its own minimum, of La_Zr–Sc_Hf(+1) | of La_Zr–Sc_Hf(0). Brackets mark a point that the curve leaves out, as one charge's electrons are changing their state there or before it, and a dash one that wasn't obtained.", "points": ["-1.41 | -3.84 | 2.603 | (7.646)", "-1.06 | -2.87 | 1.412 | 5.703", "-0.71 | -1.93 | 0.616 | 3.930", "-0.37 | -1.00 | 0.159 | 2.483", "0.00 | 0.00 | 0.000 | 1.300", "0.25 | 0.68 | 0.065 | 0.723", "0.50 | 1.36 | 0.247 | 0.318", "0.75 | 2.03 | 0.515 | 0.079", "1.00 | 2.71 | (0.806) | 0.000", "1.33 | 3.61 | (1.020) | 0.137", "1.70 | 4.60 | – | 0.597", "2.07 | 5.61 | – | 1.399", "2.46 | 6.67 | – | 2.599"]}, "host_crystal": {"primitive_cell_Å": ["0.0000 5.0511 0.0000", "-0.0077 0.0000 5.0781", "5.2654 0.0000 -0.0080"], "supercell_matrix": [[-2, 1, -1], [1, -2, -1], [-1, -2, 1]], "nearest_image_Å": 12.5, "means_over_directions_in_r²SCAN": {"optical_permittivity": 4.88, "static_permittivity": 23.6, "mean_longitudinal_optical_phonon_meV": 83}, "masses_of_one_band_and_valley_in_HSE06": {"electron": {"density_of_states": 1.8, "harmonic_mean": 1.8}, "hole": {"density_of_states": 2.5, "harmonic_mean": 1.7}}}, "notes_on_the_results": {"notes_with_values_in_HSE06_unless_they_name_another_method": ["The search for starts, in HSE06 or r²SCAN, met a state well under its own lowest La_Zr–Sc_Hf(+1), at this charge or another, in which the host had rearranged further or another defect had formed. That state wasn't taken as a start.", "This La_Zr–Sc_Hf(0) lies 0.11 eV above the lowest that was found at that charge, and so is metastable. The level between the two charges' lowest states is at 0.68 eV from the valence band's edge."]}, "run_times": ["HSE06 relaxation and search for lower electronic states in our DFT code, 4 runs (144 atoms): 32 to 56 s each on one H100.", "HSE06 in our DFT code: both charges' relaxations, the points of both curves, and the searches for lower electronic states (144 atoms): 262 s on one H100.", "HSE06 relaxation of the perfect supercell, and band edges in the primitive cell, in our DFT code (144 atoms): 24 s on one H200.", "HSE06 electron–phonon couplings with the band edges in our DFT code (144 atoms): 168 s on one H100.", "DD-r²SCAN in our DFT code: both charges' relaxations, the points of both curves, and the searches for lower electronic states (144 atoms): 264 s on one H100.", "DD-r²SCAN relaxation of the perfect supercell, and band edges in the primitive cell, in our DFT code (144 atoms): 24 s on one H200.", "HISS in our DFT code: both charges' relaxations, the points of both curves, and the searches for lower electronic states (144 atoms): 284 s on one H100.", "HISS relaxation of the perfect supercell, and band edges in the primitive cell, in our DFT code (144 atoms): 34 s on one H200.", "r²SCAN in our DFT code: both charges' relaxations, the points of both curves, and the searches for lower electronic states (144 atoms): 800 s on 32 vCPUs (Intel Xeon 6975P-C).", "r²SCAN relaxation of the perfect supercell, and band edges in the primitive cell, in our DFT code (144 atoms): 17 s on 32 vCPUs (AMD EPYC)."]}